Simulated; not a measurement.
{"formula": "Dy2Zn(SO4)2(TeO3)2", "space_group": "P-1", "property": "phonon spectrum", "method": {"name": "harmonic phonons by finite displacements in r²SCAN", "program": "Our DFT code for the forces and phonopy 4.13 for the interpolation, with our own scripts for the force constants and sums", "known_error": "In our tests of r²SCAN on insulators without moments, the highest optical frequency at Γ, without any longitudinal shift, was typically 1.3% from the measured one (91 crystals) and the entropy at 298 K 1.2% (62), with nine in ten within about 6 and 4%, but one soft polar mode was 30% too low."}, "notes": ["The force constants are from frozen waves at 8 distinct wavevectors, on a superlattice that is at least 10 Å across.", "The LO–TO splitting is from Born charges and ε∞ found by perturbation theory in our DFT code with r²SCAN.", "The optical frequencies at Γ are without the shift of the longitudinal modes.", "The sums over the modes are given whether or not the crystal survives to each temperature, and leave out anharmonicity and thermal expansion.", "The sums also lack the part of the 4f electrons that are held in the core.", "An instability between the calculated wavevectors could be missed, as could a weak one to a uniform strain.", "The Debye temperature is that of a Debye spectrum with the same mean frequency, and can lie far from the usual one, which rests on the sound waves.", "The dispersion's lines are in the reciprocal axes of the conventional cell, and run from Γ up to the wave that doubles the primitive cell. A point with * is interpolated, which is least sure for the lowest branches, and can make a real mode imaginary. At ζ = 0 the longitudinal modes have their shift for that direction.", "Wavevectors q are in the reciprocal axes of the conventional cell.", "Our tests of these vibrations against measurement had no crystal with a partly filled 4f shell in the core.", "The values leave out spin–orbit coupling.", "The remaining notes are on the crystal's structure and ground state.", "Dy is calculated as trivalent, with its 4f electrons held in the core, so their moment and levels are left out. Its PAW file is pslibrary's, regenerated with an added f projector that was set by agreement with VASP.", "The gap in r²SCAN is usually too narrow, but the 4f levels that are left out, above all Pr's and Tb's, can really lie inside a wide gap, and make the real one narrower still.", "The ground state's values with spin–orbit coupling are our DFT code's without it, plus the changes that VASP finds in r²SCAN, since our DFT code can't add it with our PAW files that hold 4f electrons in the core."], "values": {"has_imaginary_modes": false, "highest_frequency_cm-1": 1229, "optical_frequencies_at_gamma_cm-1": [68, 88, 95, 100, 101, 117, 121, 131, 135, 142, 147, 155, 165, 167, 170, 171, 179, 188, 193, 195, 196, 208, 217, 222, 228, 247, 253, 265, 289, 315, 363, 365, 409, 418, 426, 433, 459, 476, 484, 486, 585, 594, 597, 601, 632, 646, 659, 659, 701, 714, 769, 782, 996, 1010, 1062, 1093, 1132, 1136, 1154, 1166], "highest_longitudinal_frequency_at_gamma_cm-1": 1229, "frequencies_at_zone_boundary_cm-1": {"q = (0, 1/2, 0)": [29, 47, 59, 66, 86, 91, 92, 106, 117, 123, 130, 131, 135, 142, 160, 163, 169, 174, 180, 182, 189, 194, 196, 197, 202, 212, 233, 237, 241, 256, 267, 316, 323, 350, 387, 408, 416, 421, 432, 463, 478, 486, 486, 592, 594, 600, 601, 646, 650, 658, 668, 712, 724, 766, 786, 1003, 1009, 1090, 1094, 1130, 1137, 1150, 1185], "q = (0, 1/2, 1/2)": [39, 50, 55, 81, 85, 92, 93, 110, 112, 126, 131, 140, 142, 147, 149, 150, 162, 176, 176, 184, 186, 189, 194, 214, 214, 222, 223, 234, 237, 252, 273, 293, 321, 363, 366, 411, 416, 422, 438, 453, 484, 484, 501, 585, 596, 601, 605, 635, 647, 661, 666, 703, 715, 782, 787, 996, 1010, 1064, 1096, 1134, 1138, 1151, 1226], "q = (0, 0, 1/2)": [51, 54, 60, 70, 72, 86, 101, 109, 115, 123, 125, 134, 137, 146, 153, 156, 172, 174, 176, 184, 191, 193, 196, 200, 211, 215, 228, 239, 248, 259, 266, 311, 317, 351, 385, 413, 416, 422, 432, 468, 479, 485, 488, 591, 593, 595, 598, 647, 652, 661, 666, 709, 712, 773, 792, 1002, 1009, 1083, 1091, 1131, 1138, 1162, 1191], "q = (1/2, 0, 0)": [56, 62, 71, 79, 91, 102, 106, 111, 117, 117, 129, 131, 133, 144, 155, 158, 168, 169, 182, 184, 190, 192, 205, 208, 210, 214, 241, 242, 245, 249, 278, 288, 315, 351, 385, 408, 420, 430, 430, 457, 465, 486, 501, 592, 595, 597, 599, 656, 660, 661, 672, 694, 758, 768, 776, 998, 1007, 1061, 1096, 1143, 1145, 1166, 1190], "q = (1/2, 1/2, 1/2)": [57, 67, 70, 79, 90, 95, 101, 112, 117, 121, 125, 132, 134, 141, 147, 167, 172, 174, 177, 182, 188, 197, 199, 205, 212, 221, 230, 241, 253, 259, 276, 278, 321, 351, 385, 421, 421, 426, 426, 458, 460, 486, 506, 591, 595, 596, 598, 652, 654, 661, 674, 695, 758, 768, 774, 997, 1008, 1061, 1097, 1140, 1146, 1177, 1180], "q = (1/2, 0, 1/2)": [66, 68, 72, 81, 82, 95, 97, 105, 111, 121, 123, 128, 137, 150, 150, 163, 168, 173, 174, 185, 186, 193, 201, 214, 215, 221, 238, 239, 257, 259, 273, 280, 319, 359, 380, 413, 416, 423, 435, 450, 471, 484, 503, 590, 593, 599, 599, 650, 655, 661, 666, 719, 749, 766, 775, 999, 1006, 1063, 1087, 1145, 1146, 1163, 1197], "q = (1/2, 1/2, 0)": [67, 71, 76, 80, 94, 100, 101, 104, 106, 121, 128, 129, 134, 144, 150, 160, 168, 169, 177, 181, 194, 198, 202, 208, 216, 218, 228, 240, 255, 260, 281, 281, 319, 357, 377, 406, 419, 427, 441, 459, 465, 488, 494, 589, 593, 597, 600, 648, 654, 664, 668, 716, 748, 769, 772, 1000, 1006, 1064, 1086, 1139, 1156, 1170, 1181]}, "dispersion_cm-1": {"(ζ, 0, 0)": {"ζ = 0": [0, 0, 0, 68, 88, 96, 100, 102, 117, 121, 131, 135, 142, 148, 155, 167, 170, 170, 173, 181, 188, 195, 196, 201, 217, 217, 222, 237, 251, 265, 285, 295, 315, 363, 366, 411, 418, 433, 435, 459, 484, 485, 494, 588, 594, 598, 601, 642, 646, 659, 664, 714, 742, 769, 782, 996, 1010, 1062, 1093, 1136, 1154, 1165, 1186], "ζ = 1/4*": [38, 41, 61, 83, 89, 94, 101, 104, 120, 121, 130, 133, 135, 141, 155, 160, 164, 174, 177, 185, 190, 193, 197, 200, 214, 220, 229, 241, 257, 262, 270, 291, 317, 356, 377, 408, 418, 432, 434, 460, 471, 485, 500, 590, 595, 596, 601, 645, 658, 661, 663, 704, 752, 766, 781, 997, 1009, 1061, 1096, 1141, 1149, 1164, 1188], "ζ = 1/2": [56, 62, 71, 79, 91, 102, 106, 111, 117, 117, 129, 131, 133, 144, 155, 158, 168, 169, 182, 184, 190, 192, 205, 208, 210, 214, 241, 242, 245, 249, 278, 288, 315, 351, 385, 408, 420, 430, 430, 457, 465, 486, 501, 592, 595, 597, 599, 656, 660, 661, 672, 694, 758, 768, 776, 998, 1007, 1061, 1096, 1143, 1145, 1166, 1190]}, "(0, ζ, 0)": {"ζ = 0": [0, 0, 0, 68, 88, 95, 100, 101, 117, 123, 134, 135, 142, 148, 155, 165, 167, 170, 171, 179, 188, 194, 196, 202, 217, 220, 222, 234, 247, 258, 265, 315, 327, 363, 371, 410, 418, 426, 433, 459, 477, 485, 485, 587, 594, 601, 603, 646, 650, 659, 665, 714, 725, 770, 782, 1002, 1010, 1088, 1093, 1133, 1136, 1154, 1181], "ζ = 1/4*": [20, 29, 49, 68, 76, 91, 98, 113, 116, 119, 128, 133, 142, 150, 159, 164, 165, 172, 175, 180, 189, 194, 195, 201, 212, 217, 224, 236, 244, 256, 268, 315, 325, 354, 380, 410, 418, 421, 434, 461, 478, 486, 486, 589, 595, 599, 603, 646, 650, 658, 667, 713, 725, 768, 785, 1002, 1009, 1089, 1094, 1131, 1137, 1152, 1183], "ζ = 1/2": [29, 47, 59, 66, 86, 91, 92, 106, 117, 123, 130, 131, 135, 142, 160, 163, 169, 174, 180, 182, 189, 194, 196, 197, 202, 212, 233, 237, 241, 256, 267, 316, 323, 350, 387, 408, 416, 421, 432, 463, 478, 486, 486, 592, 594, 600, 601, 646, 650, 658, 668, 712, 724, 766, 786, 1003, 1009, 1090, 1094, 1130, 1137, 1150, 1185]}, "(0, 0, ζ)": {"ζ = 0": [0, 0, 0, 68, 88, 95, 100, 102, 117, 122, 131, 135, 142, 154, 155, 165, 167, 170, 173, 185, 188, 194, 196, 207, 216, 217, 222, 228, 253, 256, 265, 313, 315, 363, 373, 409, 418, 426, 433, 459, 484, 485, 492, 586, 594, 597, 601, 646, 654, 659, 663, 709, 714, 782, 783, 1001, 1010, 1080, 1093, 1134, 1136, 1154, 1196], "ζ = 1/4*": [30, 33, 44, 67, 87, 89, 97, 111, 117, 121, 125, 132, 142, 148, 158, 161, 163, 172, 181, 184, 189, 193, 200, 201, 210, 216, 227, 234, 251, 257, 265, 310, 318, 355, 381, 412, 416, 424, 433, 463, 482, 487, 489, 588, 594, 596, 599, 647, 653, 659, 665, 709, 713, 776, 789, 1002, 1009, 1082, 1092, 1133, 1137, 1158, 1194], "ζ = 1/2": [51, 54, 60, 70, 72, 86, 101, 109, 115, 123, 125, 134, 137, 146, 153, 156, 172, 174, 176, 184, 191, 193, 196, 200, 211, 215, 228, 239, 248, 259, 266, 311, 317, 351, 385, 413, 416, 422, 432, 468, 479, 485, 488, 591, 593, 595, 598, 647, 652, 661, 666, 709, 712, 773, 792, 1002, 1009, 1083, 1091, 1131, 1138, 1162, 1191]}}, "density_of_states": {"bin_width_cm-1": 100, "percent_of_modes": [10, 26, 14, 5, 12, 6, 8, 6, 0, 1, 5, 6, 0]}, "mean_frequency_cm-1": 423, "mean_frequency_by_element_cm-1": {"Dy": 131, "Zn": 178, "Te": 188, "S": 688, "O": 478}, "debye_temperature_of_the_mean_frequency_K": 811, "widest_gap_cm-1": 202, "branch_groups": [{"branches": 33, "range_cm-1": [0, 329], "kinetic_energy_percent": {"O": 51, "Dy": 18, "Te": 16}}, {"branches": 2, "range_cm-1": [348, 388], "kinetic_energy_percent": {"O": 93}}, {"branches": 4, "range_cm-1": [405, 441], "kinetic_energy_percent": {"O": 95}}, {"branches": 4, "range_cm-1": [450, 513], "kinetic_energy_percent": {"O": 95}}, {"branches": 4, "range_cm-1": [585, 607], "kinetic_energy_percent": {"O": 78, "S": 22}}, {"branches": 8, "range_cm-1": [632, 794], "kinetic_energy_percent": {"O": 88}}, {"branches": 2, "range_cm-1": [996, 1011], "kinetic_energy_percent": {"O": 96}}, {"branches": 2, "range_cm-1": [1060, 1106], "kinetic_energy_percent": {"O": 61, "S": 38}}, {"branches": 4, "range_cm-1": [1130, 1229], "kinetic_energy_percent": {"O": 56, "S": 44}}], "zero_point_energy_meV_per_atom": 78.7, "vibrational_free_energy_meV_per_atom": {"50 K": 78, "100 K": 76, "200 K": 66, "298 K": 48, "600 K": -39, "1000 K": -208}, "vibrational_entropy_J_per_K_mol_atoms": {"50 K": 1.8, "100 K": 6.0, "200 K": 14.0, "298 K": 20.3, "600 K": 34.4, "1000 K": 46.2}, "isochoric_heat_capacity_J_per_K_mol_atoms": {"50 K": 3.7, "100 K": 8.6, "200 K": 14.3, "298 K": 17.7, "600 K": 22.2, "1000 K": 23.8}, "isochoric_specific_heat_at_298_K_J_per_g_K": 0.397, "mean_on_site_force_constant_N_per_m": {"Dy": 213, "Zn": 151, "Te": 493, "S": 1236, "O": 304}, "rms_displacement_along_one_axis_at_298_K_Å": {"Dy": 0.079, "Zn": 0.09, "Te": 0.082, "S": 0.083, "O": 0.107}, "rms_displacement_along_one_axis_at_0_K_Å": {"Dy": 0.032, "Zn": 0.043, "Te": 0.034, "S": 0.042, "O": 0.061}, "rms_displacement_by_axis_at_298_K_Å": {"Dy": {"a": 0.081, "b": 0.077, "c": 0.078}, "Zn": {"a": 0.085, "b": 0.099, "c": 0.089}, "Te": {"a": 0.076, "b": 0.084, "c": 0.079}, "S": {"a": 0.09, "b": 0.078, "c": 0.076}, "O": {"a": 0.111, "b": 0.107, "c": 0.103}}}, "structure": {"cell": {"a": 5.246, "b": 7.798, "c": 8.077, "alpha": 64.27, "beta": 73.23, "gamma": 85.52}, "sites": [["Dy", "2i", 0.0782, 0.2515, 0.5175], ["Zn", "1a", 0, 0, 0], ["Te", "2i", 0.4843, 0.7264, 0.1616], ["S", "2i", 0.2394, 0.7534, 0.7491], ["O", "2i", 0.1079, 0.5911, 0.7524], ["O", "2i", 0.1323, 0.7705, 0.9302], ["O", "2i", 0.1784, 0.924, 0.587], ["O", "2i", 0.2491, 0.5601, 0.395], ["O", "2i", 0.2489, 0.9231, 0.1676], ["O", "2i", 0.2789, 0.1937, 0.7473], ["O", "2i", 0.4708, 0.2675, 0.2861]], "relaxed_in": "r²SCAN", "starting_structure": "a calculated one from the Materials Project"}, "ground_state": {"method": "r²SCAN", "program": "our DFT code", "energy_above_hull_meV_per_atom": 0, "magnetic_order_without_4f_moments": "none"}, "notes_on_the_results": {"notes": ["The zone's boundary is listed only where a wave doubles the cell. The softest mode there has 34% of its kinetic energy on Dy, 30% on O, 20% on Te and 10% on S, and moves the atoms mostly along a. O moves furthest."]}, "run_times": {"this_property": ["Our DFT code, r²SCAN single point, 308 runs: from 7 s (21 atoms, 64 k-points) to 33 s (42 atoms, 32 k-points) on 16 vCPUs, summing to 1.9 h.", "Our DFT code, r²SCAN DFPT permittivity and Born charges with their ground state (21 atoms, 45 k-points): 1.8 min on 16 vCPUs (AMD EPYC).", "phonopy, phonon spectrum and thermal properties from given force constants (21 atoms): 10 s on 4 vCPUs (AMD EPYC).", "phonopy, phonon density of states from given force constants (21 atoms): 5 s on 4 vCPUs (AMD EPYC).", "phonopy, phonon dispersion from given force constants (21 atoms): 2 s on 4 vCPUs (AMD EPYC).", "Together these used 31 vCPU-hours."]}}